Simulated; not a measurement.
{"formula": "LaSbS3", "space_group": "Pnma", "property": "band gap", "method": {"name": "HSE06, without phonons or spin–orbit coupling, but for the values that name the coupling", "program": "dft", "known_error": "In our tests on 150 semiconductors to which it gave 1 to 4 eV, HSE06 missed the measured gap by 0.3 eV on average, and was up to about 1 eV too narrow in ionic ones."}, "notes": ["HSE06's band edges were sought on its k-mesh, at points where the ground state's bands lie at or near their edges, and where its own levels pointed to a narrower gap. So a place that symmetry doesn't fix is usually taken from those bands, and is only rough.", "The change that spin–orbit coupling makes to the gap is from HSE06 made self-consistent with it.", "In our tests on 16 gaps under 4 eV, HSE06 with the coupling was 0.2 eV narrower than measured on average, and it can be 1 eV narrower in an ionic crystal.", "Coordinates of k are in the reciprocal axes of the conventional cell."], "values": {"band_gap_eV": 1.59, "gap_type": "indirect", "valence_top_at": "near k = (0.42, 0, 0)", "conduction_bottom_at": "near k = (0.21, 0, 0)", "least_direct_gap_eV": 1.7, "least_direct_gap_at": "near k = (0.34, 0, 0)", "band_gap_with_spin_orbit_eV": 1.54, "least_direct_gap_with_spin_orbit_eV": 1.66}, "structure": {"cell": {"a": 7.821, "b": 4.18, "c": 14.53}, "sites": [["La", "4c", 0.0806, 0.25, 0.1468], ["Sb", "4c", 0.3846, 0.25, 0.9238], ["S", "4c", 0.1812, 0.25, 0.7982], ["S", "4c", 0.3257, 0.25, 0.512], ["S", "4c", 0.4689, 0.25, 0.1563]], "relaxed_in": "r²SCAN", "starting_structure": "a calculated one from the Alexandria database"}, "ground_state": {"method": "r²SCAN", "program": "dft", "energy_above_hull_meV_per_atom": 41, "band_gap_eV": 1.24, "band_gap_with_spin_orbit_eV": 1.2, "magnetic_order": "none"}, "notes_on_the_results": {"notes": ["At their nearest, the two edges' k-points lie 0.17 Å⁻¹ apart."]}, "run_times": {"this_property": ["HSE06 single point with band energies (20 atoms, 32 k-points, bands at 8 k-points): 38 s on 32 vCPUs (AMD EPYC).", "HSE06 single point with band energies (20 atoms, 8 k-points, bands at 3 k-points): 17 s on 16 vCPUs (AMD EPYC).", "HSE06+SOC single point with band energies (20 atoms, 8 k-points, bands at 3 k-points): 77 s on 32 vCPUs (AMD EPYC).", "Together these used 66 vCPU-minutes."]}}